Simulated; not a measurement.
{"formula": "MnAu6Sn", "space_group": "P4/mmm", "property": "orbital make-up of the electronic states", "method": {"name": "r²SCAN, with Löwdin's projections of the states", "program": "our DFT code", "known_error": "In our tests on 61 crystals, our DFT code and VASP agreed within 0.05 eV on a centre and 1 point on a share nine times in ten, but another choice of orbitals often changes a share by 10 to 60% of itself, and typically moves a centre by 0.1 eV, or by 0.3 for an early metal's d and 0.7 for a metal's p."}, "notes": ["Our DFT code projects the states on free atoms' orbitals, made orthogonal by Löwdin's method, and our own script averages over energy, so counts and shares are approximate.", "A shell's centre is the mean energy of the middle 80% of its filled states, over all its element's atoms, and its marks are the means around their 10% and 90% points. Its count includes its share of the bonds, so a formally empty shell has one too.", "Energies are from the Fermi level, and states are counted down to −12 eV, or −17 for Sn 5s and Sn 5p. A shell may have gaps between its marks, so its centre is a mean and needn't be a level. Weight in a distant band can pull a mark far out, and the centre too.", "Densities of states are of both spins, and are converged to about 5%, except beside narrow peaks and in dips. Those at the Fermi level are averaged over about 0.1 eV, so beside a steep edge they take in its tail.", "These states are calculated without spin–orbit coupling, which would split Au 5d and Sn 5p.", "The remaining notes are on the crystal's structure and ground state.", "r²SCAN can give a metal moments that are too large, or that the real one lacks, and can choose the wrong order."], "caution": "Some of these results are doubtful; see the notes after them.", "values": {"filled_shells": {"Mn 3d": {"electrons_per_atom": 5.4, "centre_eV": -3.69, "lower_mark_eV": -5.7, "upper_mark_eV": -2.3}, "Au 5d": {"electrons_per_atom": 9.7, "centre_eV": -4.64, "lower_mark_eV": -6.4, "upper_mark_eV": -2.8}, "Sn 5s": {"electrons_per_atom": 1.7, "centre_eV": -7.31, "lower_mark_eV": -10.2, "upper_mark_eV": -1.6}, "Sn 5p": {"electrons_per_atom": 2.9, "centre_eV": -3.96, "lower_mark_eV": -7.4, "upper_mark_eV": -0.4}}, "states_at_the_fermi_level_per_eV_per_atom": 0.36, "mean_states_per_eV_per_atom_in_ranges_from_the_fermi_level": {"−1.5 to 0 eV": 0.35, "−0.3 to 0 eV": 0.38, "0 to 0.3 eV": 0.34, "0 to 1.5 eV": 0.38}, "shares_at_the_fermi_level_percent": {"Sn 5p": 22, "Au 5d": 21, "Mn 3d": 10, "Sn 5s": 4, "the rest": 42}, "states_at_the_fermi_level_per_eV_per_atom_of_its_element": {"Mn 3d": 0.3, "Au 5d": 0.1, "Sn 5s": 0.12, "Sn 5p": 0.65}}, "structure": {"cell": {"a": 4.128, "c": 8.482}, "sites": [["Mn", "1a", 0, 0, 0], ["Au", "1c", 0.5, 0.5, 0], ["Au", "1d", 0.5, 0.5, 0.5], ["Au", "4i", 0, 0.5, 0.2349], ["Sn", "1b", 0, 0, 0.5]], "relaxed_in": "r²SCAN", "starting_structure": "a calculated one from the Alexandria database"}, "ground_state": {"method": "r²SCAN", "program": "our DFT code", "energy_above_hull_meV_per_atom": 77, "magnetic_order": "antiferromagnetic"}, "notes_on_the_results": {"notes": ["Within 1.5 eV of the Fermi level the density of states, per eV and atom and averaged over about 0.1 eV, is highest (0.58) at the upper end of that range. Within 1.5 eV of the Fermi level it is lowest (0.18) at −1.45 eV.", "The rest of the states lies in shells that aren't named, such as most elements' outer s, or in no orbital, as between the atoms. At the Fermi level it is so large that the named shells are a poor description. Most metals' empty p shells aren't projected on, so their neighbours' counts and shares take in part of that weight."]}, "run_times": {"this_property": ["Our DFT code, r²SCAN single point with density of states (16 atoms, 225 k-points, 1,024-point k-mesh for the density of states, spin-polarised): 2.4 min on 16 vCPUs (Intel Xeon)."]}}